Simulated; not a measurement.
{"material": "amorphous SiO₂/largely crystalline HfO₂ with an oxide layer of 75% Tc and 25% Ba", "family": "dipole layers between amorphous silica and largely crystalline hafnia", "design": {"dopant": "Tc", "codopant": "Ba", "share": 25}, "added_cations_1e14_per_cm2": {"Ba": 1.81, "Tc": 5.44}, "method": "Learned potentials made this structure. NEP89 quenched the two films, and PET-MAD relaxed them, and then, with every mass set to 25 u, melted the middle of the stack at 5000 K, held it at 3200 K for 4.5 ps, cooled it to 1400 K in 9 ps and then to 100 K, and relaxed it. r²SCAN at 500 eV (PAW, Γ point, dipole correction) then relaxed it for up to 12 steps, towards 0.12 eV/Å. Atoms tagged 0 stayed where the potentials put them, and those tagged 2 moved as one body. The undoped stacks' and crystalline oxides' values were calculated beforehand in the DFT code, with the same PAW files. A threshold shift is the vacuum step of a blank, which is the same stack with a layer of HfO₂, less this stack's. In trials with Tc alone, no chain of bonds joined the silica to the hafnia in 8 of 11 cells. The shift of such a cell is that of two separate faces with the oxide between them, and not of a bonded gate stack.", "check_against_measurements": "This method missed its check: for six elements, differences between mean shifts were 0.32 V off, where 0.25 was allowed and predicting no change gives 0.44. That supports a large change's direction, and not its size. The other quantities are unchecked. No measured shift was compared for Ba. No measured shift was compared for Tc.", "limits": "There is no silicon channel, gate metal or fixed charge, and the layer was put at the interface by hand. The potentials have no explicit long-range electrostatics. PET-MAD's energies favour large dipoles more than r²SCAN's do, so it probably exaggerates differences between layers. The slab's free faces can set its gap. The melt's height is fixed by an assumed volume for each oxide, which the added thickness mostly repeats.", "note": "This is one small glass. Its step scatters from glass to glass by 0.6 to 1.2 V, depending on the layer, so only the mean of many is a prediction. A state's shares are as the DFT code divides it among the atoms, and another division would give other shares.", "zero_of_the_shifts": "The blank only adds HfO₂ to HfO₂, which should shift nothing, yet its vacuum step lies 0.26 ± 0.05 V from that of the stack with no layer, for an unknown cause. So the zero of these shifts is unsure by about that much, and those from the blank were mostly more negative than the measured ones.", "r2SCAN": {"vacuum_step_hafnia_less_silica_eV": -1.688, "slab_gap_eV": 1.069, "highest_filled_state_shares": {"O": 0.94, "Si": 0.0, "Hf": 0.04, "Ba": 0.01, "Tc": 0.01}, "lowest_empty_state_shares": {"O": 0.47, "Si": 0.0, "Hf": 0.04, "Ba": 0.0, "Tc": 0.5}, "threshold_shift_V": -0.169, "largest_force_left_eV_per_angstrom": 0.723, "dopants": {"Ba": {"effective_coordination_number": 6.47, "oxygen_bond_angstrom": 2.717, "share_of_its_oxygens_on_Si": 0.14, "share_of_its_oxygens_on_Hf": 0.36}, "Tc": {"effective_coordination_number": 4.15, "oxygen_bond_angstrom": 1.735, "share_of_its_oxygens_on_Si": 0.04, "share_of_its_oxygens_on_Hf": 0.46}}, "Si_O_Si_bridges": 48, "oxygens_on_one_Si": 1, "O_O_bonds": 0}, "structure_from_the_learned_potentials": {"cell_angstrom": [10.5, 10.5, 32.0], "elements": "O O Si O Si O O O O O Si Si O O O O O O O Si O O Si O O O O O Si O O O O Si O Si O Si O O Si O O O Si O O O Si O Si Si Si Si Si O O O O O O O O O Si Si Si Si O Si O Si Hf O O O Hf Hf O O O O O O Hf Hf O O O O O O O O O O O O O O O Hf Hf O O Hf Hf O O Hf Hf O O O Hf O O Hf Hf Hf O Hf O O O O O Hf O O Hf Hf O Hf O O O O Hf Hf O O Hf Hf O Ba O O Ba O O O O O O O O O O O O O O Tc Tc O Tc O Tc Tc O O Tc O O", "tags": "0001001101111000001110110011010100000101011001001011111111001111100000001122122121212221211112212222221121111222212211221121211222112111121211121111111111111111111111111111111", "positions_angstrom": [[3.497, 2.172, 6.375], [4.709, 10.22, 8.702], [0.591, 2.062, 8.737], [7.454, 2.564, 9.405], [2.102, 1.363, 6.385], [1.678, 7.81, 5.277], [0.645, 2.091, 10.344], [3.572, 3.735, 12.126], [9.574, 1.588, 8.393], [8.621, 0.455, 10.584], [6.987, 4.03, 9.833], [9.553, 5.161, 11.429], [5.739, 3.934, 10.828], [1.025, 2.388, 5.719], [9.637, 4.157, 6.468], [4.038, 8.484, 5.929], [7.383, 0.137, 8.344], [5.687, 0.768, 6.535], [4.763, 7.899, 10.902], [4.55, 4.841, 11.459], [10.375, 5.92, 10.25], [10.448, 8.305, 9.01], [4.632, 1.024, 9.699], [8.207, 4.634, 10.709], [1.365, 6.654, 7.658], [8.922, 6.267, 8.088], [8.349, 7.592, 10.398], [2.324, 7.802, 9.926], [2.509, 8.99, 6.035], [8.991, 9.157, 12.455], [2.26, 10.498, 5.51], [3.343, 1.458, 10.6], [4.19, 7.248, 8.306], [8.236, 1.189, 9.212], [9.948, 6.637, 5.742], [6.011, 10.142, 7.676], [7.526, 5.428, 6.048], [3.808, 7.134, 9.87], [5.747, 3.474, 6.45], [5.208, 9.376, 12.798], [4.978, 2.168, 6.989], [9.199, 6.34, 12.524], [10.327, 3.877, 12.138], [4.911, 2.234, 8.632], [9.001, 5.64, 6.596], [6.882, 7.596, 12.659], [5.216, 6.1, 6.41], [1.629, 1.094, 7.933], [0.374, 2.317, 11.906], [0.963, 3.523, 8.097], [5.232, 7.683, 12.49], [9.5, 7.032, 9.393], [5.66, 0.343, 12.409], [3.335, 2.142, 12.106], [8.341, 7.695, 12.044], [3.734, 5.563, 10.248], [0.85, 0.928, 19.102], [1.785, 2.053, 12.68], [6.573, 4.87, 8.502], [2.074, 9.091, 7.588], [7.218, 0.626, 12.881], [5.766, 0.698, 10.808], [9.803, 1.32, 12.645], [4.496, 1.384, 12.964], [8.636, 0.232, 12.177], [6.244, 4.941, 6.895], [4.938, 7.596, 6.937], [1.471, 7.997, 8.583], [6.199, 8.6, 7.21], [1.042, 6.544, 6.058], [1.518, 5.007, 5.775], [0.704, 3.779, 6.494], [9.918, 8.906, 22.64], [4.854, 6.086, 19.079], [6.321, 6.553, 24.908], [9.821, 4.03, 24.718], [6.303, 3.77, 22.594], [8.071, 5.438, 25.2], [8.066, 9.317, 26.654], [8.001, 10.448, 23.083], [6.321, 4.029, 24.716], [8.067, 5.168, 23.1], [2.82, 6.552, 24.91], [1.351, 8.162, 14.452], [4.57, 5.439, 25.2], [1.069, 0.19, 25.186], [8.074, 6.878, 26.72], [0.673, 8.356, 19.43], [9.82, 1.31, 24.9], [6.328, 10.38, 21.025], [8.048, 7.93, 22.917], [2.22, 2.741, 20.773], [4.45, 2.558, 22.426], [4.568, 9.318, 26.658], [4.57, 6.877, 26.723], [1.018, 5.159, 22.806], [6.318, 9.281, 24.704], [4.569, 4.064, 26.669], [9.821, 6.555, 24.898], [4.568, 1.622, 26.715], [9.821, 9.284, 24.702], [6.321, 8.028, 26.29], [4.656, 6.448, 21.422], [4.717, 10.477, 22.969], [2.82, 9.279, 24.704], [8.002, 6.444, 21.471], [9.769, 3.772, 22.519], [2.946, 7.131, 16.414], [3.009, 5.201, 21.065], [1.069, 5.438, 25.199], [9.821, 8.026, 26.285], [1.071, 4.064, 26.671], [1.07, 1.622, 26.717], [7.584, 5.456, 18.035], [2.82, 8.027, 26.291], [2.819, 1.305, 24.898], [1.266, 7.969, 22.812], [9.616, 4.896, 18.759], [9.82, 2.771, 26.298], [6.32, 2.771, 26.296], [2.921, 0.174, 21.282], [1.039, 1.185, 21.35], [8.069, 4.064, 26.672], [9.909, 7.192, 21.51], [2.818, 4.028, 24.715], [6.423, 2.261, 21.106], [10.393, 1.176, 16.36], [4.568, 0.189, 25.184], [1.065, 6.877, 26.72], [6.32, 1.305, 24.902], [8.167, 1.134, 21.491], [2.668, 3.751, 22.47], [8.07, 1.622, 26.718], [2.916, 9.113, 22.564], [1.047, 10.426, 23.04], [0.991, 2.601, 22.922], [6.331, 7.626, 21.069], [1.069, 9.317, 26.657], [1.35, 6.56, 21.227], [8.07, 0.192, 25.185], [8.073, 2.637, 22.893], [4.595, 5.102, 23.069], [6.333, 8.997, 22.61], [2.82, 2.771, 26.294], [0.198, 3.864, 17.568], [10.37, 3.52, 15.176], [9.787, 2.277, 21.079], [4.611, 7.89, 22.924], [2.763, 4.072, 18.614], [8.321, 3.026, 18.829], [9.728, 10.238, 21.136], [8.524, 7.431, 19.474], [10.002, 6.73, 17.37], [2.491, 1.822, 17.008], [6.894, 0.954, 17.707], [4.364, 1.35, 19.675], [5.613, 3.377, 17.925], [0.788, 5.638, 19.535], [6.316, 5.119, 21.158], [5.098, 5.949, 12.456], [6.329, 7.892, 17.56], [1.666, 9.681, 17.085], [9.289, 9.494, 17.729], [2.596, 7.076, 14.76], [9.79, 8.073, 18.473], [9.138, 4.783, 20.793], [4.86, 1.102, 21.229], [7.752, 3.07, 16.082], [7.124, 2.614, 17.622], [1.2, 0.766, 17.406], [5.345, 5.693, 16.343], [4.02, 7.563, 13.788], [6.024, 6.261, 17.774], [3.026, 7.735, 20.98], [2.003, 5.495, 14.424]]}, "structure_after_r2SCAN": {"cell_angstrom": [10.5, 10.5, 32.0], "elements": "O O Si O Si O O O O O Si Si O O O O O O O Si O O Si O O O O O Si O O O O Si O Si O Si O O Si O O O Si O O O Si O Si Si Si Si Si O O O O O O O O O Si Si Si Si O Si O Si Hf O O O Hf Hf O O O O O O Hf Hf O O O O O O O O O O O O O O O Hf Hf O O Hf Hf O O Hf Hf O O O Hf O O Hf Hf Hf O Hf O O O O O Hf O O Hf Hf O Hf O O O O Hf Hf O O Hf Hf O Ba O O Ba O O O O O O O O O O O O O O Tc Tc O Tc O Tc Tc O O Tc O O", "tags": "0001001101111000001110110011010100000101011001001011111111001111100000001122122121212221211112212222221121111222212211221121211222112111121211121111111111111111111111111111111", "positions_angstrom": [[3.497, 2.172, 6.375], [4.709, 10.22, 8.702], [0.591, 2.062, 8.737], [7.46, 2.569, 9.437], [2.102, 1.363, 6.385], [1.678, 7.81, 5.277], [0.67, 2.096, 10.345], [3.588, 3.747, 12.147], [9.574, 1.588, 8.393], [8.63, 0.43, 10.567], [7.005, 4.047, 9.842], [9.597, 5.158, 11.412], [5.77, 4.014, 10.864], [1.025, 2.388, 5.719], [9.637, 4.157, 6.468], [4.038, 8.484, 5.929], [7.383, 0.137, 8.344], [5.687, 0.768, 6.535], [4.824, 7.874, 10.858], [4.536, 4.873, 11.462], [10.408, 5.908, 10.221], [10.448, 8.305, 9.01], [4.641, 1.028, 9.688], [8.241, 4.638, 10.713], [1.365, 6.654, 7.658], [8.922, 6.267, 8.088], [8.376, 7.579, 10.388], [2.334, 7.814, 9.928], [2.509, 8.99, 6.035], [9.034, 9.156, 12.45], [2.26, 10.498, 5.51], [3.359, 1.46, 10.604], [4.19, 7.248, 8.306], [8.236, 1.189, 9.212], [9.948, 6.637, 5.742], [6.011, 10.142, 7.676], [7.526, 5.428, 6.048], [3.81, 7.137, 9.86], [5.747, 3.474, 6.45], [5.264, 9.408, 12.672], [4.978, 2.168, 6.989], [9.286, 6.353, 12.504], [10.391, 3.89, 12.132], [4.911, 2.234, 8.632], [9.001, 5.64, 6.596], [6.956, 7.539, 12.624], [5.216, 6.1, 6.41], [1.629, 1.094, 7.933], [0.399, 2.315, 11.905], [0.963, 3.523, 8.097], [5.34, 7.71, 12.44], [9.521, 7.021, 9.379], [5.715, 0.394, 12.368], [3.367, 2.147, 12.098], [8.417, 7.692, 12.022], [3.712, 5.567, 10.248], [2.385, 1.926, 18.89], [1.82, 2.071, 12.686], [6.573, 4.87, 8.502], [2.074, 9.091, 7.588], [7.263, 0.644, 12.864], [5.802, 0.764, 10.78], [9.847, 1.299, 12.614], [4.54, 1.407, 12.956], [8.678, 0.229, 12.159], [6.244, 4.941, 6.895], [4.938, 7.596, 6.937], [1.471, 7.997, 8.583], [6.199, 8.6, 7.21], [1.042, 6.544, 6.058], [1.518, 5.007, 5.775], [0.704, 3.779, 6.494], [11.04, 10.223, 22.247], [6.089, 7.243, 18.696], [7.462, 7.863, 24.545], [10.962, 5.34, 24.355], [7.492, 5.095, 22.26], [9.212, 6.747, 24.837], [9.207, 10.626, 26.291], [9.082, 11.774, 22.612], [7.462, 5.338, 24.353], [9.19, 6.491, 22.746], [3.961, 7.862, 24.546], [2.151, 8.941, 14.832], [5.711, 6.748, 24.837], [2.21, 1.5, 24.823], [9.215, 8.188, 26.357], [1.725, 9.249, 18.75], [10.961, 2.619, 24.537], [7.23, 11.668, 20.585], [9.199, 9.228, 22.548], [3.45, 4.016, 20.506], [5.569, 3.811, 22.132], [5.709, 10.627, 26.294], [5.711, 8.187, 26.36], [2.144, 6.493, 22.402], [7.458, 10.591, 24.341], [5.71, 5.374, 26.306], [10.962, 7.865, 24.535], [5.709, 2.932, 26.351], [10.962, 10.594, 24.339], [7.462, 9.337, 25.927], [5.783, 7.75, 21.049], [5.864, 11.748, 22.67], [3.961, 10.588, 24.34], [9.129, 7.762, 21.074], [10.953, 5.12, 22.195], [3.575, 7.421, 16.68], [4.142, 6.535, 20.689], [2.21, 6.748, 24.836], [10.962, 9.335, 25.922], [2.212, 5.374, 26.308], [2.211, 2.931, 26.354], [8.696, 6.131, 17.875], [3.961, 9.337, 25.928], [3.96, 2.614, 24.535], [2.364, 9.22, 22.411], [10.774, 5.644, 18.561], [10.961, 4.081, 25.935], [7.461, 4.08, 25.933], [4.173, 1.472, 20.994], [2.21, 2.504, 21.036], [9.21, 5.373, 26.309], [11.015, 8.555, 21.016], [3.959, 5.338, 24.352], [7.516, 3.504, 20.913], [12.048, 1.665, 16.155], [5.709, 1.498, 24.821], [2.206, 8.186, 26.357], [7.461, 2.615, 24.539], [9.394, 2.564, 21.015], [3.809, 5.116, 22.132], [9.211, 2.932, 26.355], [4.039, 10.328, 22.241], [2.232, 11.699, 22.665], [2.154, 3.918, 22.613], [7.461, 8.968, 20.703], [2.21, 10.626, 26.293], [2.449, 7.857, 20.739], [9.211, 1.501, 24.822], [9.305, 3.948, 22.492], [5.72, 6.377, 22.693], [7.5, 10.314, 22.256], [3.961, 4.08, 25.931], [1.276, 4.472, 17.456], [11.336, 3.936, 15.056], [11.066, 3.678, 20.654], [5.743, 9.166, 22.561], [3.926, 5.187, 18.267], [9.253, 3.477, 18.853], [10.921, 11.613, 20.786], [9.508, 8.62, 18.978], [10.968, 7.276, 17.077], [3.935, 2.929, 16.733], [7.63, 1.65, 17.491], [5.455, 2.79, 19.422], [6.699, 4.211, 17.802], [1.865, 6.574, 19.273], [7.434, 6.426, 20.813], [4.968, 6.011, 12.494], [7.726, 8.558, 16.823], [3.679, 10.693, 17.108], [10.443, 10.056, 16.788], [3.103, 7.574, 15.047], [10.818, 8.843, 17.855], [10.136, 6.018, 20.496], [5.907, 2.364, 20.979], [8.838, 3.687, 16.059], [8.083, 3.256, 17.54], [2.882, 1.666, 17.24], [6.448, 6.287, 16.125], [4.539, 7.688, 14.055], [7.244, 7.052, 17.399], [4.135, 9.062, 20.577], [2.222, 6.174, 14.568]]}, "run_times": ["melt and quench of 2 cells with the learned potential PET-MAD, 64 runs (175 atoms): 2,248 to 10,662 s each on 4 vCPUs (AMD EPYC, Intel Xeon).", "r²SCAN relaxation, 127 runs (175 atoms): 218 to 2,602 s each on 16 vCPUs (AMD EPYC, Intel Xeon).", "HSE06 single point, 2 runs (175 atoms): 895 to 1,028 s each on 16 vCPUs (AMD EPYC)."]}